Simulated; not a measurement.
{"formula": "HgTl2Te", "space_group": "R-3m", "property": "effective masses", "method": {"name": "r²SCAN+rVV10 without spin–orbit coupling or phonons, as the bare bands' conductivity masses, averaged over each edge's carriers at 300 K", "program": "The DFT code and BoltzTraP2 26.3.1", "known_error": "In our tests on two lead chalcogenides, of whose gaps spin–orbit coupling takes much, masses without it were about four times the measured ones or more."}, "notes": ["A carrier's mass is the harmonic mean over directions.", "The distance to the next band is the least at one k-point, among the states within 0.1 eV of the edge.", "Coordinates of k are in the reciprocal axes of the conventional cell.", "The remaining notes are on the crystal's structure and ground state.", "With spin–orbit coupling a gap in r²SCAN+rVV10 is usually too narrow, so it needn't be nearer the real one than the gap without."], "caution": "Some of these results are doubtful; see the notes after them.", "structure": {"cell": {"a": 5.029, "c": 17.582}, "sites": [["Hg", "3a", 0, 0, 0], ["Tl", "6c", 0, 0, 0.2537], ["Te", "3b", 0, 0, 0.5]], "relaxed_in": "r²SCAN+rVV10", "starting_structure": "a calculated one from the Alexandria database"}, "values": {"electron_mass_mₑ": 0.14, "electron_masses_by_direction_mₑ": {"in the ab plane": 0.11, "along c": 0.25}, "electron_density_of_states_mass_mₑ": 0.52, "effective_density_of_conduction_states_at_300_K_per_cm3": 9.4e+18, "conduction_bottom_at": "near k = (0.2, 0.2, 1.5)", "distance_to_the_next_conduction_band_eV": 0.25, "hole_mass_mₑ": 0.21, "hole_masses_by_direction_mₑ": {"in the ab plane": 0.15, "along c": 0.6}, "hole_density_of_states_mass_mₑ": 0.23, "effective_density_of_valence_states_at_300_K_per_cm3": 2.7e+18, "valence_top_at": "zone-boundary point k = (0, 0, 1.5)", "distance_to_the_next_valence_band_eV": 1.48}, "ground_state": {"method": "r²SCAN+rVV10", "program": "dft", "energy_above_hull_meV_per_atom": 23, "magnetic_order": "none"}, "notes_on_the_results": {"notes": ["Spin–orbit coupling, which is left out, takes much of HSE06's gap, so the real masses may be far from these, and even several times lighter.", "With spin–orbit coupling HSE06 leaves little or no gap, so the real crystal may be a semimetal without these band edges.", "The remaining notes are on the crystal's structure and ground state.", "The crystal's relaxation began in space group C2/m with 4 atoms in the primitive cell, and ended within 0.03 Å of the higher symmetry of space group R-3m.", "In r²SCAN+rVV10, a gap as narrow as this crystal's is often half the real one, or less."]}, "run_times": {"this_property": ["r²SCAN+rVV10 single point with band energies, 2 runs (4 atoms, 180 k-points): 14 s (bands at 114 k-points) and 14 s (bands at 247 k-points) on 4 vCPUs (Intel Xeon).", "r²SCAN+rVV10 single point with band energies, 3 runs (4 atoms, 180 k-points): from 4 s (bands at 320 k-points) to 6 s (bands at 292 k-points) on 16 vCPUs (AMD EPYC), summing to 15 s.", "BoltzTraP2, band interpolation and Boltzmann transport (4 atoms, 4 bands, 613 irreducible k-points): 8 s on 4 vCPUs (AMD EPYC).", "Together these used 6.4 vCPU-minutes."]}}